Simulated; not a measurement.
{"formula": "ScZrPt4Ga2", "space_group": "P-6m2", "property": "electric field gradients and quadrupole couplings", "method": {"name": "r²SCAN", "program": "dft", "known_error": "These runs use's own PAW data, which differ from the ground state's."}, "notes": ["The gradients are for atoms at rest. Vzz is the tensor's principal value of largest size. A coupling is the size of eQVzz/h, for the isotope's tabulated quadrupole moment Q (Stone, IAEA, INDC(NDS)-0833, 2021). A site's number counts its element's sites in the structure's order.", "Spin–orbit coupling is left out, which can move the gradients at and beside Pt. In our tests it moved some heavy elements' by next to nothing, and Bi's in Bi₂Se₃ by over half."], "caution": "Some of these results are doubtful; see the notes after them.", "structure": {"cell": {"a": 4.274, "c": 8.669}, "sites": [["Sc", "1a", 0, 0, 0], ["Zr", "1d", "1/3", "2/3", 0.5], ["Pt", "2g", 0, 0, 0.34], ["Pt", "2h", "1/3", "2/3", 0.1633], ["Ga", "2i", "2/3", "1/3", 0.2407]], "relaxed_in": "r²SCAN", "starting_structure": "a calculated one from the Open Quantum Materials Database"}, "values": {"sites": {"Sc": {"Vzz_1e21_V_per_m2": -2.42, "asymmetry": 0.0, "isotope": "45Sc", "quadrupole_coupling_size_MHz": 12.9, "highest_NQR_line_MHz": 2.76}, "Zr": {"Vzz_1e21_V_per_m2": -5.68, "asymmetry": 0.0, "isotope": "91Zr", "quadrupole_coupling_size_MHz": 24.2, "highest_NQR_line_MHz": 7.25}, "Pt1": {"Vzz_1e21_V_per_m2": -17.8, "asymmetry": 0.0, "Vzz_axis": "along c (towards a neighbouring Pt)"}, "Pt2": {"Vzz_1e21_V_per_m2": -12.9, "asymmetry": 0.0, "Vzz_axis": "along c (towards a neighbouring Pt)"}, "Ga": {"Vzz_1e21_V_per_m2": 10.4, "asymmetry": 0.0, "isotope": "69Ga", "quadrupole_coupling_size_MHz": 42.8, "highest_NQR_line_MHz": 21.4}}}, "ground_state": {"method": "r²SCAN", "program": "dft", "energy_above_hull_meV_per_atom": 6, "magnetic_order": "none"}, "notes_on_the_results": {"notes": ["By Löwdin's projections in the DFT code, Pt1's d orbitals hold 8.97 electrons, and dxy + dx²−y² − (dxz + dyz)/2 − dz² is −0.06, with z along the axis of Vzz; Pt2's d orbitals hold 9.00 electrons, and dxy + dx²−y² − (dxz + dyz)/2 − dz² is −0.07, with z along the axis of Vzz. These counts move charge from anions to cations, so they compare only between sites with like neighbours, and to about 0.03 electron. A positive imbalance makes Vzz more positive, but uneven p orbitals, which aren't counted, often outweigh it.", "The gradient at Pt1 and Pt2 is what is left of large parts that cancel.", "At Sc, Zr and Ga, a coarser mesh of k-points may change the gradient by up to a quarter, or by 0.04 × 10²¹ V/m² where it is small.", "We haven't compared a gradient at Pt1 and Pt2 with measurement, so the known error doesn't cover it."]}, "run_times": {"this_property": ["r²SCAN single point with electric field gradients (8 atoms, 3,610 k-points): 3.2 min on 4 vCPUs (Intel Xeon).", "r²SCAN single point with electric field gradients on a coarser k-mesh as a check (8 atoms, 1,800 k-points): 78 s on 4 vCPUs (Intel Xeon).", "r²SCAN single point (8 atoms, 864 k-points): 37 s on 4 vCPUs (AMD EPYC).", "Together these used 20 vCPU-minutes."]}}